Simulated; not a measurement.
{"formula": "Ca2CoRhSn4", "space_group": "Amm2", "property": "electric field gradients and quadrupole couplings", "method": {"name": "r²SCAN", "program": "dft", "known_error": "In our tests on 74 crystals, none a known magnet or with a U, 83 quadrupole couplings lay typically 10% from the measured ones, but small ones can be far off, and in four salts with nearly degenerate d orbitals Fe's Mössbauer splittings were mostly 1.6 to 3 times too large."}, "notes": ["The gradients are for atoms at rest. Vzz is the tensor's principal value of largest size. A coupling is the size of eQVzz/h, for the isotope's tabulated quadrupole moment Q (Stone, IAEA, INDC(NDS)-0833, 2021). A site's number counts its element's sites in the structure's order.", "Spin–orbit coupling is left out, which can move the gradients at and beside Sn. In our tests it moved some heavy elements' by next to nothing, and Bi's in Bi₂Se₃ by over half.", "The gradients are those of the magnetic state, whose order, uneven filling of the orbitals or slight distortion can give a site a gradient or an asymmetry that the structure's symmetry forbids. Where it makes a site's atoms differ, the largest is given. An NQR line leaves out the hyperfine field of that order, which would split it.", "The remaining notes are on the crystal's structure and ground state.", "r²SCAN puts the magnetic metals Cr, Fe and Co too low in energy beside many of their compounds, so one that has been made can seem unstable, most of all where that element is among its competing phases."], "caution": "Some of these results are doubtful; see the notes after them.", "structure": {"cell": {"a": 7.41, "b": 4.28, "c": 10.987}, "sites": [["Ca", "2a", 0, 0, 0], ["Ca", "2b", 0.5, 0, 0.1269], ["Co", "2a", 0, 0, 0.2747], ["Rh", "2b", 0.5, 0, 0.851], ["Sn", "4c", 0.1973, 0, 0.7101], ["Sn", "4c", 0.2923, 0, 0.4142]], "relaxed_in": "r²SCAN", "starting_structure": "a calculated one from the Open Quantum Materials Database"}, "values": {"sites": {"Ca1": {"Vzz_1e21_V_per_m2": -1.91, "asymmetry": 0.98, "isotope": "43Ca", "quadrupole_coupling_size_MHz": 1.89, "highest_NQR_line_MHz": 0.363}, "Ca2": {"Vzz_1e21_V_per_m2": -2.56, "asymmetry": 0.73, "isotope": "43Ca", "quadrupole_coupling_size_MHz": 2.53, "highest_NQR_line_MHz": 0.511}, "Co": {"Vzz_1e21_V_per_m2": -3.32, "asymmetry": 0.83, "Vzz_axis": "along b", "isotope": "59Co", "quadrupole_coupling_size_MHz": 33.7, "highest_NQR_line_MHz": 6.69}, "Rh": {"Vzz_1e21_V_per_m2": 3.55, "asymmetry": 0.9}, "Sn1": {"Vzz_1e21_V_per_m2": 13.6, "asymmetry": 0.55}, "Sn2": {"Vzz_1e21_V_per_m2": 14.9, "asymmetry": 0.09}}}, "ground_state": {"method": "r²SCAN", "program": "dft", "energy_above_hull_meV_per_atom": 55, "magnetic_order": "antiferromagnetic"}, "notes_on_the_results": {"notes": ["By Löwdin's projections, Co's d orbitals hold 8.04 electrons, and dxy + dx²−y² − (dxz + dyz)/2 − dz² is −0.10, with z along the axis of Vzz. These counts move charge from anions to cations, so they compare only between sites with like neighbours, and to about 0.03 electron. A positive imbalance makes Vzz more positive, but uneven p orbitals, which aren't counted, often outweigh it.", "At Ca1, Ca2, Rh, Sn1 and Sn2, a coarser mesh of k-points may change the gradient by up to a quarter, or by 0.04 × 10²¹ V/m² where it is small.", "Where the asymmetry is near 1, Vzz's sign and axis say little.", "The remaining notes are on the crystal's structure and ground state.", "Only some starts reach its moments, and DFT often gives such a metal moments that the real one lacks, so this one's may not be real."]}, "run_times": {"this_property": ["r²SCAN single point with electric field gradients, 6 runs (16 atoms, spin-polarised): from 3.2 min (280 k-points) to 8.0 min (528 k-points) on 16 vCPUs (AMD EPYC), summing to 34 min.", "r²SCAN single point (16 atoms, 288 k-points, spin-polarised): 4.5 min on 16 vCPUs (AMD EPYC).", "Together these used 10 vCPU-hours."]}}